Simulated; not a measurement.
{"material": "monolayer GeSe on As(0001)", "family": "contacts to monolayer semiconductors", "design": {"channel": "GeSe", "contact": "As", "face": null}, "system": "monolayer GeSe on As(0001)", "channel": "GeSe", "contact": "As", "contact_structure": "arsenic type", "contact_face": "(0001)", "method": "One unstrained sheet on a slab of the contact, relaxed in r²SCAN+rVV10 by our DFT code, with 0.1 eV of Gaussian smearing, from a structure that the learned potential PET-MAD had chosen and relaxed. The free sheet's HSE06 band edges, with spin–orbit shifts from r²SCAN in VASP, are placed by the electrostatic potential at the sheet's innermost atoms. The values are the cells' weighted mean.", "check_against_measurements": {"summary": "Against published spectra of 18 monolayers on clean conductors (such as those of Bruix et al.), hole barriers were 0.20 eV off (root mean square, and 0.64 at worst), and the change from one channel to another 0.13 eV off, while three monolayer transistors' electron barriers (Xing et al. and Liu et al.) were 0.16 to 0.63 eV under the calculated ones. The change from one contact to another is much less sure: in those spectra it was 0.23 eV off, no better than predicting no change (0.20), and in devices, mostly of thicker flakes that were calculated as one sheet, it was 0.34 eV off against 0.42, a gain that rests on one laboratory's series, with only 5 of 14 large calculated changes measured at half their size or more. One more measured contact gave no result, as its relaxation didn't settle. A later comparison, with one spectrum each of MoSSe, WSSe, PtTe₂, phosphorene, arsenene and PbI₂ (such as that of Sakano et al.), was worse: their hole barriers were 0.38 eV off (0.73 for phosphorene), and a change of channel 0.41 eV, against 0.73 for predicting none. Beyond those, only the dichalcogenides of Mo and W, PtSe₂, InSe and GaSe were compared. The other properties, the metallic compounds and most of the other contacts weren't.", "properties": {"electron barrier": {"bar": "missed, with an error of 0.23 eV in a change of contact in spectra, against 0.20 for predicting no change, though it met the bar in devices and, over all the spectra, for a change of channel", "least_change_taken_as_resolved": "0.45 eV"}, "hole barrier": {"bar": "missed, with an error of 0.23 eV in a change of contact in spectra, against 0.20 for predicting no change, though it met the bar in devices and, over all the spectra, for a change of channel", "least_change_taken_as_resolved": "0.45 eV"}}, "failed": {"a barrier's change between two contacts, against spectra": "an error in a change of 0.23 eV, against a bar of 0.40 and 0.20 for predicting no change, though it beat that against devices"}}, "limits": "This is an ideal, clean and static contact to an undoped sheet, unlike a metal that is evaporated straight onto one. The free sheet's edges are moved rigidly, which leaves out the contact's screening of the gap and the mixing of their states. Barriers read from transistors can be far lower. Only pure Fe, Co and Ni have spin, and no charge density wave is looked for, though a contact's free top layer can relax into one. The sheet can shift one thin slab's work function by up to about 0.3 eV.", "definitions": "The electron barrier is the sheet's conduction edge less the Fermi level, and the hole barrier the Fermi level less its valence edge. The spacing is between the two facing planes of atoms. The work of separation parts the two without letting either relax.", "free_sheet": {"structure": "puckered", "lattice_A": [3.768, 4.628], "ionisation_energy_eV": 5.114, "electron_affinity_eV": 3.244}, "values": {"electron_barrier_eV": 1.182, "hole_barrier_eV": 0.688, "work_function_of_slab_underside_eV": 4.485, "vacuum_level_change_on_adding_sheet_eV": 0.024, "rigid_work_of_separation_J_per_m2": 0.345, "spacing_between_outer_planes_A": 3.202}, "cells": [{"contact_thickness": "6 planes", "contact_strains": [0.0213, -0.015], "area_A2": 209.27, "weight": 0.5, "values": {"electron_barrier_eV": 1.18, "hole_barrier_eV": 0.69, "work_function_of_slab_underside_eV": 4.48, "vacuum_level_change_on_adding_sheet_eV": 0.025, "rigid_work_of_separation_J_per_m2": 0.344, "spacing_between_outer_planes_A": 3.207}, "largest_force_eV_per_A": 0.001, "structure_from_learned_potential": {"cell_A": [[3.768, 9.256, 0.0], [-18.842, 9.256, 0.0], [0.0, 0.0, 29.277]], "symbols": ["Ge", "Ge", "Se", "Se", "Ge", "Ge", "Se", "Se", "Ge", "Ge", "Se", "Se", "Ge", "Ge", "Se", "Se", "Ge", "Ge", "Se", "Se", "Ge", "Ge", "Se", "Se", "Ge", "Ge", "Se", "Se", "Ge", "Ge", "Se", "Se", "Ge", "Ge", "Se", "Se", "Ge", "Ge", "Se", "Se", "Ge", "Ge", "Se", "Se", "Ge", "Ge", "Se", "Se", "As", "As", "As", "As", "As", "As", "As", "As", "As", "As", "As", "As", "As", "As", "As", "As", "As", "As", "As", "As", "As", "As", "As", "As", "As", "As", "As", "As", "As", "As", "As", "As", "As", "As", "As", "As", "As", "As", "As", "As", "As", "As", "As", "As", "As", "As", "As", "As", "As", "As", "As", "As", "As", "As", "As", "As", "As", "As", "As", "As", "As", "As", "As", "As", "As", "As", "As", "As", "As", "As", "As", "As", "As", "As", "As", "As", "As", "As", "As", "As", "As", "As", "As", "As", "As", "As", "As", "As", "As", "As", "As", "As", "As", "As", "As", "As", "As", "As", "As", "As", "As", "As"], "positions_A": [[-24.679, 21.61, 19.664], [-22.796, 23.915, 22.262], [-24.68, 22.188, 22.144], [-22.785, 24.472, 19.776], [-24.673, 26.194, 19.589], [-22.808, 28.543, 22.267], [-24.675, 26.801, 22.059], [-22.769, 29.101, 19.784], [-20.916, 21.567, 19.666], [-19.029, 23.891, 22.267], [-20.919, 22.166, 22.121], [-19.061, 24.466, 19.797], [-20.916, 26.239, 19.712], [-19.024, 28.536, 22.258], [-20.916, 26.813, 22.182], [-19.055, 29.106, 19.78], [-17.148, 16.954, 19.618], [-15.26, 19.271, 22.2], [-17.147, 17.54, 22.079], [-15.272, 19.855, 19.722], [-17.171, 21.572, 19.594], [-15.267, 23.89, 22.21], [-17.146, 22.162, 22.06], [-15.264, 24.468, 19.735], [-17.164, 26.179, 19.594], [-15.273, 28.512, 22.257], [-17.154, 26.788, 22.052], [-15.271, 29.076, 19.788], [-13.369, 16.911, 19.59], [-11.504, 19.239, 22.277], [-13.388, 17.523, 22.045], [-11.495, 19.793, 19.814], [-13.355, 21.554, 19.592], [-11.498, 23.878, 22.257], [-13.386, 22.157, 22.044], [-11.502, 24.462, 19.794], [-9.613, 12.291, 19.588], [-7.735, 14.649, 22.245], [-9.608, 12.901, 22.045], [-7.714, 15.217, 19.763], [-9.631, 16.922, 19.623], [-7.728, 19.258, 22.215], [-9.611, 17.519, 22.08], [-7.734, 19.822, 19.736], [-9.626, 21.548, 19.617], [-7.733, 23.869, 22.239], [-9.615, 22.142, 22.077], [-7.734, 24.42, 19.768], [0.512, 7.544, 16.303], [0.287, 3.718, 16.312], [0.078, -0.116, 16.285], [-2.576, 9.7, 16.349], [-2.793, 5.918, 16.3], [-3.011, 2.117, 16.312], [-5.716, 11.886, 16.386], [-5.926, 8.068, 16.358], [-6.132, 4.266, 16.376], [-8.84, 14.074, 16.354], [-9.072, 10.265, 16.351], [-9.285, 6.465, 16.375], [-11.929, 16.263, 16.264], [-12.15, 12.436, 16.279], [-12.368, 8.63, 16.324], [-15.217, 14.611, 16.218], [-15.455, 10.831, 16.232], [-14.058, 16.453, 14.927], [-14.27, 12.634, 14.919], [-14.492, 8.817, 14.978], [1.689, 9.366, 15.01], [1.443, 5.545, 14.987], [-17.625, 10.997, 14.978], [-1.425, 11.546, 15.047], [-1.639, 7.747, 14.995], [-1.853, 3.929, 14.995], [-8.302, 4.464, 15.1], [-4.744, 9.909, 15.074], [-4.975, 6.09, 15.042], [-11.414, 6.634, 15.041], [-7.866, 12.088, 15.07], [-8.091, 8.275, 15.07], [-10.95, 14.259, 14.998], [-11.182, 10.442, 15.001], [2.586, 7.441, 12.296], [-16.477, 12.885, 12.296], [-16.699, 9.074, 12.296], [-0.517, 9.619, 12.296], [-0.739, 5.808, 12.296], [-0.96, 1.996, 12.296], [-3.62, 11.796, 12.296], [-3.842, 7.985, 12.296], [-4.064, 4.174, 12.296], [-6.724, 13.974, 12.296], [-6.946, 10.163, 12.296], [-7.167, 6.352, 12.296], [-13.596, 6.896, 12.296], [-10.049, 12.341, 12.296], [-10.27, 8.53, 12.296], [-13.152, 14.519, 12.296], [-13.374, 10.708, 12.296], [-11.97, 16.334, 11.001], [-12.192, 12.522, 11.001], [-12.413, 8.711, 11.001], [-18.842, 9.256, 11.001], [-15.295, 14.7, 11.001], [-15.517, 10.889, 11.001], [-3.103, 2.178, 11.001], [0.443, 7.622, 11.001], [0.222, 3.811, 11.001], [-6.207, 4.356, 11.001], [-2.66, 9.8, 11.001], [-2.882, 5.989, 11.001], [-9.31, 6.534, 11.001], [-5.763, 11.978, 11.001], [-5.985, 8.167, 11.001], [-8.867, 14.156, 11.001], [-9.088, 10.345, 11.001], [-14.113, 16.515, 8.299], [-14.334, 12.704, 8.299], [-14.556, 8.893, 8.299], [1.626, 9.437, 8.299], [1.404, 5.626, 8.299], [-17.659, 11.071, 8.299], [-1.478, 11.615, 8.299], [-1.699, 7.804, 8.299], [-1.921, 3.993, 8.299], [-8.349, 4.537, 8.299], [-4.803, 9.982, 8.299], [-5.024, 6.17, 8.299], [-11.453, 6.715, 8.299], [-7.906, 12.16, 8.299], [-8.128, 8.348, 8.299], [-11.009, 14.337, 8.299], [-11.231, 10.526, 8.299], [-13.596, 6.896, 7.0], [-10.049, 12.341, 7.0], [-10.27, 8.53, 7.0], [-16.699, 9.074, 7.0], [-13.152, 14.519, 7.0], [-13.374, 10.708, 7.0], [-0.96, 1.996, 7.0], [2.586, 7.441, 7.0], [-16.477, 12.885, 7.0], [-4.064, 4.174, 7.0], [-0.517, 9.619, 7.0], [-0.739, 5.808, 7.0], [-7.167, 6.352, 7.0], [-3.62, 11.796, 7.0], [-3.842, 7.985, 7.0], [-6.724, 13.974, 7.0], [-6.946, 10.163, 7.0]]}, "structure_after_dft": {"cell_A": [[3.768, 9.256, 0.0], [-18.842, 9.256, 0.0], [0.0, 0.0, 29.277]], "symbols": ["Ge", "Ge", "Se", "Se", "Ge", "Ge", "Se", "Se", "Ge", "Ge", "Se", "Se", "Ge", "Ge", "Se", "Se", "Ge", "Ge", "Se", "Se", "Ge", "Ge", "Se", "Se", "Ge", "Ge", "Se", "Se", "Ge", "Ge", "Se", "Se", "Ge", "Ge", "Se", "Se", "Ge", "Ge", "Se", "Se", "Ge", "Ge", "Se", "Se", "Ge", "Ge", "Se", "Se", "As", "As", "As", "As", "As", "As", "As", "As", "As", "As", "As", "As", "As", "As", "As", "As", "As", "As", "As", "As", "As", "As", "As", "As", "As", "As", "As", "As", "As", "As", "As", "As", "As", "As", "As", "As", "As", "As", "As", "As", "As", "As", "As", "As", "As", "As", "As", "As", "As", "As", "As", "As", "As", "As", "As", "As", "As", "As", "As", "As", "As", "As", "As", "As", "As", "As", "As", "As", "As", "As", "As", "As", "As", "As", "As", "As", "As", "As", "As", "As", "As", "As", "As", "As", "As", "As", "As", "As", "As", "As", "As", "As", "As", "As", "As", "As", "As", "As", "As", "As", "As", "As"], "positions_A": [[-24.684, 21.636, 19.246], [-22.795, 23.929, 21.833], [-24.681, 22.199, 21.743], [-22.774, 24.484, 19.346], [-24.672, 26.198, 19.133], [-22.81, 28.549, 21.849], [-24.675, 26.812, 21.618], [-22.756, 29.103, 19.362], [-20.911, 21.565, 19.251], [-19.032, 23.893, 21.855], [-20.927, 22.181, 21.718], [-19.073, 24.464, 19.39], [-20.91, 26.261, 19.329], [-19.02, 28.537, 21.835], [-20.92, 26.823, 21.818], [-19.063, 29.12, 19.357], [-17.128, 16.945, 19.212], [-15.265, 19.267, 21.81], [-17.15, 17.54, 21.679], [-15.265, 19.868, 19.332], [-17.175, 21.578, 19.164], [-15.271, 23.892, 21.786], [-17.153, 22.166, 21.642], [-15.253, 24.453, 19.309], [-17.167, 26.162, 19.138], [-15.278, 28.507, 21.831], [-17.16, 26.792, 21.606], [-15.268, 29.064, 19.37], [-13.374, 16.911, 19.202], [-11.497, 19.222, 21.932], [-13.394, 17.526, 21.67], [-11.496, 19.777, 19.479], [-13.332, 21.547, 19.197], [-11.495, 23.861, 21.917], [-13.39, 22.162, 21.66], [-11.493, 24.46, 19.46], [-9.614, 12.269, 19.139], [-7.739, 14.648, 21.822], [-9.6, 12.901, 21.608], [-7.72, 15.227, 19.34], [-9.653, 16.92, 19.216], [-7.729, 19.253, 21.794], [-9.602, 17.51, 21.691], [-7.756, 19.82, 19.316], [-9.657, 21.553, 19.228], [-7.725, 23.856, 21.847], [-9.613, 22.133, 21.706], [-7.748, 24.403, 19.385], [0.493, 7.55, 16.073], [0.263, 3.718, 16.1], [0.064, -0.118, 16.092], [-2.583, 9.702, 16.09], [-2.796, 5.912, 16.049], [-3.02, 2.115, 16.057], [-5.7, 11.869, 16.097], [-5.915, 8.065, 16.08], [-6.138, 4.277, 16.102], [-8.821, 14.081, 16.111], [-9.062, 10.267, 16.106], [-9.275, 6.45, 16.105], [-11.92, 16.264, 16.059], [-12.136, 12.439, 16.06], [-12.349, 8.637, 16.088], [-15.216, 14.604, 16.055], [-15.45, 10.828, 16.055], [-14.063, 16.434, 14.755], [-14.273, 12.626, 14.744], [-14.494, 8.822, 14.785], [1.691, 9.351, 14.789], [1.453, 5.534, 14.81], [-17.622, 10.986, 14.804], [-1.426, 11.542, 14.8], [-1.642, 7.736, 14.753], [-1.854, 3.919, 14.753], [-8.302, 4.45, 14.821], [-4.733, 9.887, 14.795], [-4.962, 6.084, 14.781], [-11.412, 6.638, 14.799], [-7.865, 12.079, 14.825], [-8.091, 8.268, 14.822], [-10.949, 14.264, 14.787], [-11.178, 10.45, 14.771], [2.586, 7.441, 12.486], [-16.477, 12.885, 12.486], [-16.699, 9.074, 12.486], [-0.517, 9.619, 12.486], [-0.739, 5.808, 12.486], [-0.96, 1.996, 12.486], [-3.62, 11.796, 12.486], [-3.842, 7.985, 12.486], [-4.064, 4.174, 12.486], [-6.724, 13.974, 12.486], [-6.946, 10.163, 12.486], [-7.167, 6.352, 12.486], [-13.596, 6.896, 12.486], [-10.049, 12.341, 12.486], [-10.27, 8.53, 12.486], [-13.152, 14.519, 12.486], [-13.374, 10.708, 12.486], [-11.97, 16.334, 11.212], [-12.192, 12.522, 11.212], [-12.413, 8.711, 11.212], [-18.842, 9.256, 11.212], [-15.295, 14.7, 11.212], [-15.517, 10.889, 11.212], [-3.103, 2.178, 11.212], [0.443, 7.622, 11.212], [0.222, 3.811, 11.212], [-6.207, 4.356, 11.212], [-2.66, 9.8, 11.212], [-2.882, 5.989, 11.212], [-9.31, 6.534, 11.212], [-5.763, 11.978, 11.212], [-5.985, 8.167, 11.212], [-8.867, 14.156, 11.212], [-9.088, 10.345, 11.212], [-14.113, 16.515, 8.907], [-14.334, 12.704, 8.907], [-14.556, 8.893, 8.907], [1.626, 9.437, 8.907], [1.404, 5.626, 8.907], [-17.659, 11.071, 8.907], [-1.478, 11.615, 8.907], [-1.699, 7.804, 8.907], [-1.921, 3.993, 8.907], [-8.349, 4.537, 8.907], [-4.803, 9.982, 8.907], [-5.024, 6.17, 8.907], [-11.453, 6.715, 8.907], [-7.906, 12.16, 8.907], [-8.128, 8.348, 8.907], [-11.009, 14.337, 8.907], [-11.231, 10.526, 8.907], [-13.596, 6.896, 7.615], [-10.049, 12.341, 7.615], [-10.27, 8.53, 7.615], [-16.699, 9.074, 7.615], [-13.152, 14.519, 7.615], [-13.374, 10.708, 7.615], [-0.96, 1.996, 7.615], [2.586, 7.441, 7.615], [-16.477, 12.885, 7.615], [-4.064, 4.174, 7.615], [-0.517, 9.619, 7.615], [-0.739, 5.808, 7.615], [-7.167, 6.352, 7.615], [-3.62, 11.796, 7.615], [-3.842, 7.985, 7.615], [-6.724, 13.974, 7.615], [-6.946, 10.163, 7.615]]}}, {"contact_thickness": "8 planes", "contact_strains": [0.0213, -0.015], "area_A2": 209.27, "weight": 0.5, "values": {"electron_barrier_eV": 1.185, "hole_barrier_eV": 0.686, "work_function_of_slab_underside_eV": 4.489, "vacuum_level_change_on_adding_sheet_eV": 0.023, "rigid_work_of_separation_J_per_m2": 0.347, "spacing_between_outer_planes_A": 3.198}, "largest_force_eV_per_A": 0.02, "structure_from_learned_potential": {"cell_A": [[3.768, 9.256, 0.0], [-18.842, 9.256, 0.0], [0.0, 0.0, 33.426]], "symbols": ["Ge", "Ge", "Se", "Se", "Ge", "Ge", "Se", "Se", "Ge", "Ge", "Se", "Se", "Ge", "Ge", "Se", "Se", "Ge", "Ge", "Se", "Se", "Ge", "Ge", "Se", "Se", "Ge", "Ge", "Se", "Se", "Ge", "Ge", "Se", "Se", "Ge", "Ge", "Se", "Se", "Ge", "Ge", "Se", "Se", "Ge", "Ge", "Se", "Se", "Ge", "Ge", "Se", "Se", "As", "As", "As", "As", "As", "As", "As", "As", "As", "As", "As", "As", "As", "As", "As", "As", "As", "As", "As", "As", "As", "As", "As", "As", "As", "As", "As", "As", "As", "As", "As", "As", "As", "As", "As", "As", "As", "As", "As", "As", "As", "As", "As", "As", "As", "As", "As", "As", "As", "As", "As", "As", "As", "As", "As", "As", "As", "As", "As", "As", "As", "As", "As", "As", "As", "As", "As", "As", "As", "As", "As", "As", "As", "As", "As", "As", "As", "As", "As", "As", "As", "As", "As", "As", "As", "As", "As", "As", "As", "As", "As", "As", "As", "As", "As", "As", "As", "As", "As", "As", "As", "As", "As", "As", "As", "As", "As", "As", "As", "As", "As", "As", "As", "As", "As", "As", "As", "As", "As", "As", "As", "As", "As", "As", "As", "As", "As", "As", "As", "As", "As", "As", "As", "As", "As", "As"], "positions_A": [[-21.818, 15.909, 23.769], [-19.949, 18.232, 26.403], [-21.822, 16.498, 26.248], [-19.917, 18.784, 23.914], [-21.816, 20.494, 23.702], [-19.953, 22.855, 26.396], [-21.819, 21.116, 26.164], [-19.914, 23.416, 23.913], [-18.06, 15.908, 23.843], [-16.166, 18.212, 26.409], [-18.062, 16.49, 26.304], [-16.209, 18.789, 23.938], [-18.06, 20.562, 23.848], [-16.167, 22.852, 26.402], [-18.059, 21.128, 26.324], [-16.184, 23.423, 23.92], [-14.299, 11.269, 23.733], [-12.408, 13.596, 26.326], [-14.287, 11.86, 26.194], [-12.404, 14.176, 23.845], [-14.316, 15.877, 23.706], [-12.413, 18.2, 26.356], [-14.292, 16.476, 26.17], [-12.407, 18.775, 23.884], [-14.303, 20.496, 23.755], [-12.409, 22.83, 26.396], [-14.293, 21.104, 26.21], [-12.428, 23.398, 23.93], [-10.496, 11.247, 23.735], [-8.637, 13.575, 26.426], [-10.524, 11.857, 26.186], [-8.626, 14.139, 23.963], [-10.495, 15.889, 23.727], [-8.641, 18.218, 26.382], [-10.522, 16.483, 26.183], [-8.635, 18.802, 23.912], [-6.758, 6.612, 23.73], [-4.871, 8.96, 26.37], [-6.746, 7.218, 26.188], [-4.867, 9.533, 23.887], [-6.768, 11.254, 23.777], [-4.861, 13.58, 26.353], [-6.747, 11.848, 26.235], [-4.882, 14.145, 23.878], [-6.757, 15.888, 23.761], [-4.862, 18.196, 26.4], [-6.753, 16.482, 26.223], [-4.867, 18.747, 23.934], [0.51, 7.532, 20.518], [0.307, 3.717, 20.507], [0.094, -0.082, 20.461], [-2.636, 9.733, 20.5], [-2.837, 5.91, 20.515], [-3.044, 2.083, 20.514], [-5.721, 11.895, 20.459], [-5.945, 8.089, 20.497], [-6.182, 4.275, 20.501], [-8.805, 14.086, 20.385], [-9.05, 10.281, 20.41], [-9.274, 6.449, 20.435], [-11.915, 16.244, 20.476], [-12.127, 12.406, 20.449], [-12.332, 8.604, 20.403], [-15.2, 14.644, 20.437], [-15.439, 10.828, 20.459], [-14.04, 16.461, 19.133], [-14.268, 12.634, 19.146], [-14.509, 8.808, 19.17], [1.682, 9.36, 19.206], [1.452, 5.559, 19.19], [-17.598, 11.013, 19.162], [-1.434, 11.548, 19.212], [-1.651, 7.736, 19.227], [-1.86, 3.917, 19.229], [-8.297, 4.458, 19.158], [-4.765, 9.903, 19.17], [-4.988, 6.099, 19.205], [-11.395, 6.643, 19.077], [-7.849, 12.086, 19.114], [-8.069, 8.27, 19.159], [-10.981, 14.26, 19.147], [-11.19, 10.454, 19.097], [2.586, 7.441, 16.442], [-16.477, 12.885, 16.442], [-16.699, 9.074, 16.442], [-0.517, 9.619, 16.442], [-0.739, 5.808, 16.442], [-0.96, 1.996, 16.442], [-3.62, 11.796, 16.442], [-3.842, 7.985, 16.442], [-4.064, 4.174, 16.442], [-6.724, 13.974, 16.442], [-6.946, 10.163, 16.442], [-7.167, 6.352, 16.442], [-13.596, 6.896, 16.442], [-10.049, 12.341, 16.442], [-10.27, 8.53, 16.442], [-13.152, 14.519, 16.442], [-13.374, 10.708, 16.442], [-11.97, 16.334, 15.144], [-12.192, 12.522, 15.144], [-12.413, 8.711, 15.144], [-18.842, 9.256, 15.144], [-15.295, 14.7, 15.144], [-15.517, 10.889, 15.144], [-3.103, 2.178, 15.144], [0.443, 7.622, 15.144], [0.222, 3.811, 15.144], [-6.207, 4.356, 15.144], [-2.66, 9.8, 15.144], [-2.882, 5.989, 15.144], [-9.31, 6.534, 15.144], [-5.763, 11.978, 15.144], [-5.985, 8.167, 15.144], [-8.867, 14.156, 15.144], [-9.088, 10.345, 15.144], [-14.113, 16.515, 12.372], [-14.334, 12.704, 12.372], [-14.556, 8.893, 12.372], [1.626, 9.437, 12.372], [1.404, 5.626, 12.372], [-17.659, 11.071, 12.372], [-1.478, 11.615, 12.372], [-1.699, 7.804, 12.372], [-1.921, 3.993, 12.372], [-8.349, 4.537, 12.372], [-4.803, 9.982, 12.372], [-5.024, 6.17, 12.372], [-11.453, 6.715, 12.372], [-7.906, 12.16, 12.372], [-8.128, 8.348, 12.372], [-11.009, 14.337, 12.372], [-11.231, 10.526, 12.372], [-13.596, 6.896, 11.076], [-10.049, 12.341, 11.076], [-10.27, 8.53, 11.076], [-16.699, 9.074, 11.076], [-13.152, 14.519, 11.076], [-13.374, 10.708, 11.076], [-0.96, 1.996, 11.076], [2.586, 7.441, 11.076], [-16.477, 12.885, 11.076], [-4.064, 4.174, 11.076], [-0.517, 9.619, 11.076], [-0.739, 5.808, 11.076], [-7.167, 6.352, 11.076], [-3.62, 11.796, 11.076], [-3.842, 7.985, 11.076], [-6.724, 13.974, 11.076], [-6.946, 10.163, 11.076], [-11.97, 16.334, 8.3], [-12.192, 12.522, 8.3], [-12.413, 8.711, 8.3], [-18.842, 9.256, 8.3], [-15.295, 14.7, 8.3], [-15.517, 10.889, 8.3], [-3.103, 2.178, 8.3], [0.443, 7.622, 8.3], [0.222, 3.811, 8.3], [-6.207, 4.356, 8.3], [-2.66, 9.8, 8.3], [-2.882, 5.989, 8.3], [-9.31, 6.534, 8.3], [-5.763, 11.978, 8.3], [-5.985, 8.167, 8.3], [-8.867, 14.156, 8.3], [-9.088, 10.345, 8.3], [-11.453, 6.715, 7.0], [-7.906, 12.16, 7.0], [-8.128, 8.348, 7.0], [-14.556, 8.893, 7.0], [-11.009, 14.337, 7.0], [-11.231, 10.526, 7.0], [-17.659, 11.071, 7.0], [-14.113, 16.515, 7.0], [-14.334, 12.704, 7.0], [-1.921, 3.993, 7.0], [1.626, 9.437, 7.0], [1.404, 5.626, 7.0], [-5.024, 6.17, 7.0], [-1.478, 11.615, 7.0], [-1.699, 7.804, 7.0], [-8.349, 4.537, 7.0], [-4.803, 9.982, 7.0]]}, "structure_after_dft": {"cell_A": [[3.768, 9.256, 0.0], [-18.842, 9.256, 0.0], [0.0, 0.0, 33.426]], "symbols": ["Ge", "Ge", "Se", "Se", "Ge", "Ge", "Se", "Se", "Ge", "Ge", "Se", "Se", "Ge", "Ge", "Se", "Se", "Ge", "Ge", "Se", "Se", "Ge", "Ge", "Se", "Se", "Ge", "Ge", "Se", "Se", "Ge", "Ge", "Se", "Se", "Ge", "Ge", "Se", "Se", "Ge", "Ge", "Se", "Se", "Ge", "Ge", "Se", "Se", "Ge", "Ge", "Se", "Se", "As", "As", "As", "As", "As", "As", "As", "As", "As", "As", "As", "As", "As", "As", "As", "As", "As", "As", "As", "As", "As", "As", "As", "As", "As", "As", "As", "As", "As", "As", "As", "As", "As", "As", "As", "As", "As", "As", "As", "As", "As", "As", "As", "As", "As", "As", "As", "As", "As", "As", "As", "As", "As", "As", "As", "As", "As", "As", "As", "As", "As", "As", "As", "As", "As", "As", "As", "As", "As", "As", "As", "As", "As", "As", "As", "As", "As", "As", "As", "As", "As", "As", "As", "As", "As", "As", "As", "As", "As", "As", "As", "As", "As", "As", "As", "As", "As", "As", "As", "As", "As", "As", "As", "As", "As", "As", "As", "As", "As", "As", "As", "As", "As", "As", "As", "As", "As", "As", "As", "As", "As", "As", "As", "As", "As", "As", "As", "As", "As", "As", "As", "As", "As", "As", "As", "As"], "positions_A": [[-21.822, 15.939, 23.072], [-19.942, 18.25, 25.713], [-21.82, 16.516, 25.566], [-19.9, 18.799, 23.224], [-21.815, 20.493, 22.998], [-19.954, 22.864, 25.714], [-21.814, 21.122, 25.474], [-19.909, 23.43, 23.229], [-18.043, 15.916, 23.173], [-16.166, 18.218, 25.729], [-18.066, 16.507, 25.646], [-16.215, 18.798, 23.261], [-18.052, 20.592, 23.189], [-16.162, 22.869, 25.7], [-18.058, 21.148, 25.68], [-16.182, 23.446, 23.219], [-14.29, 11.271, 23.083], [-12.408, 13.59, 25.671], [-14.291, 11.859, 25.552], [-12.4, 14.172, 23.191], [-14.316, 15.877, 23.022], [-12.417, 18.203, 25.684], [-14.298, 16.482, 25.495], [-12.394, 18.758, 23.216], [-14.294, 20.482, 23.049], [-12.416, 22.829, 25.728], [-14.302, 21.117, 25.51], [-12.422, 23.389, 23.269], [-10.493, 11.235, 23.083], [-8.636, 13.546, 25.826], [-10.533, 11.852, 25.547], [-8.631, 14.116, 23.372], [-10.477, 15.872, 23.087], [-8.637, 18.197, 25.759], [-10.527, 16.484, 25.546], [-8.634, 18.802, 23.294], [-6.773, 6.599, 23.057], [-4.875, 8.963, 25.682], [-6.74, 7.215, 25.524], [-4.881, 9.54, 23.201], [-6.8, 11.252, 23.122], [-4.864, 13.565, 25.685], [-6.744, 11.828, 25.599], [-4.9, 14.124, 23.213], [-6.783, 15.872, 23.109], [-4.866, 18.176, 25.765], [-6.758, 16.463, 25.583], [-4.879, 18.722, 23.308], [0.509, 7.534, 19.979], [0.295, 3.712, 19.989], [0.084, -0.095, 19.946], [-2.63, 9.717, 19.99], [-2.827, 5.886, 19.988], [-3.033, 2.064, 19.969], [-5.699, 11.895, 19.964], [-5.929, 8.092, 19.996], [-6.175, 4.273, 19.999], [-8.797, 14.082, 19.944], [-9.037, 10.277, 19.953], [-9.258, 6.446, 19.949], [-11.93, 16.247, 19.979], [-12.137, 12.407, 19.993], [-12.339, 8.596, 19.959], [-15.207, 14.634, 19.938], [-15.454, 10.818, 19.954], [-14.047, 16.44, 18.632], [-14.266, 12.619, 18.668], [-14.5, 8.797, 18.694], [1.692, 9.34, 18.67], [1.457, 5.542, 18.688], [-17.605, 10.997, 18.66], [-1.44, 11.531, 18.711], [-1.661, 7.716, 18.709], [-1.858, 3.895, 18.697], [-8.292, 4.456, 18.665], [-4.758, 9.9, 18.675], [-4.985, 6.087, 18.712], [-11.396, 6.63, 18.635], [-7.847, 12.082, 18.666], [-8.068, 8.272, 18.686], [-10.972, 14.244, 18.702], [-11.189, 10.439, 18.669], [2.586, 7.441, 16.415], [-16.477, 12.885, 16.415], [-16.699, 9.074, 16.415], [-0.517, 9.619, 16.415], [-0.739, 5.808, 16.415], [-0.96, 1.996, 16.415], [-3.62, 11.796, 16.415], [-3.842, 7.985, 16.415], [-4.064, 4.174, 16.415], [-6.724, 13.974, 16.415], [-6.946, 10.163, 16.415], [-7.167, 6.352, 16.415], [-13.596, 6.896, 16.415], [-10.049, 12.341, 16.415], [-10.27, 8.53, 16.415], [-13.152, 14.519, 16.415], [-13.374, 10.708, 16.415], [-11.97, 16.334, 15.143], [-12.192, 12.522, 15.143], [-12.413, 8.711, 15.143], [-18.842, 9.256, 15.143], [-15.295, 14.7, 15.143], [-15.517, 10.889, 15.143], [-3.103, 2.178, 15.143], [0.443, 7.622, 15.143], [0.222, 3.811, 15.143], [-6.207, 4.356, 15.143], [-2.66, 9.8, 15.143], [-2.882, 5.989, 15.143], [-9.31, 6.534, 15.143], [-5.763, 11.978, 15.143], [-5.985, 8.167, 15.143], [-8.867, 14.156, 15.143], [-9.088, 10.345, 15.143], [-14.113, 16.515, 12.828], [-14.334, 12.704, 12.828], [-14.556, 8.893, 12.828], [1.626, 9.437, 12.828], [1.404, 5.626, 12.828], [-17.659, 11.071, 12.828], [-1.478, 11.615, 12.828], [-1.699, 7.804, 12.828], [-1.921, 3.993, 12.828], [-8.349, 4.537, 12.828], [-4.803, 9.982, 12.828], [-5.024, 6.17, 12.828], [-11.453, 6.715, 12.828], [-7.906, 12.16, 12.828], [-8.128, 8.348, 12.828], [-11.009, 14.337, 12.828], [-11.231, 10.526, 12.828], [-13.596, 6.896, 11.557], [-10.049, 12.341, 11.557], [-10.27, 8.53, 11.557], [-16.699, 9.074, 11.557], [-13.152, 14.519, 11.557], [-13.374, 10.708, 11.557], [-0.96, 1.996, 11.557], [2.586, 7.441, 11.557], [-16.477, 12.885, 11.557], [-4.064, 4.174, 11.557], [-0.517, 9.619, 11.557], [-0.739, 5.808, 11.557], [-7.167, 6.352, 11.557], [-3.62, 11.796, 11.557], [-3.842, 7.985, 11.557], [-6.724, 13.974, 11.557], [-6.946, 10.163, 11.557], [-11.97, 16.334, 9.274], [-12.192, 12.522, 9.274], [-12.413, 8.711, 9.274], [-18.842, 9.256, 9.274], [-15.295, 14.7, 9.274], [-15.517, 10.889, 9.274], [-3.103, 2.178, 9.274], [0.443, 7.622, 9.274], [0.222, 3.811, 9.274], [-6.207, 4.356, 9.274], [-2.66, 9.8, 9.274], [-2.882, 5.989, 9.274], [-9.31, 6.534, 9.274], [-5.763, 11.978, 9.274], [-5.985, 8.167, 9.274], [-8.867, 14.156, 9.274], [-9.088, 10.345, 9.274], [-11.453, 6.715, 7.984], [-7.906, 12.16, 7.984], [-8.128, 8.348, 7.984], [-14.556, 8.893, 7.984], [-11.009, 14.337, 7.984], [-11.231, 10.526, 7.984], [-17.659, 11.071, 7.984], [-14.113, 16.515, 7.984], [-14.334, 12.704, 7.984], [-1.921, 3.993, 7.984], [1.626, 9.437, 7.984], [1.404, 5.626, 7.984], [-5.024, 6.17, 7.984], [-1.478, 11.615, 7.984], [-1.699, 7.804, 7.984], [-8.349, 4.537, 7.984], [-4.803, 9.982, 7.984]]}}], "run_times": ["starting structure from the learned potential PET-MAD, 2 runs (150 to 184 atoms): 75 to 83 s each on 16 vCPUs (AMD EPYC).", "r²SCAN+rVV10 relaxation in our DFT code, 2 runs (150 to 184 atoms): 2,098 to 5,255 s each on 60 vCPUs (AMD EPYC, Intel Xeon).", "r²SCAN+rVV10 single point in our DFT code, 2 runs (150 to 184 atoms): 263 to 665 s each on 60 vCPUs (AMD EPYC, Intel Xeon).", "r²SCAN+rVV10 single points on the whole and its two parts in our DFT code, 2 runs (150 to 184 atoms): 371 to 392 s each on 60 vCPUs (AMD EPYC)."]}